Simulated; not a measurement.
{"material": "amorphous SiO₂/largely crystalline HfO₂ with an oxide layer of 75% Ac and 25% Mg", "family": "dipole layers between amorphous silica and largely crystalline hafnia", "design": {"dopant": "Mg", "codopant": "Ac", "share": 75}, "added_cations_1e14_per_cm2": {"Ac": 5.44, "Mg": 1.81}, "method": "Learned potentials made this structure. NEP89 quenched the two films, and PET-MAD relaxed them, and then, with every mass set to 25 u, melted the middle of the stack at 5000 K, held it at 3200 K for 4.5 ps, cooled it to 1400 K in 9 ps and then to 100 K, and relaxed it. r²SCAN at 500 eV (PAW, Γ point, dipole correction) then relaxed it for up to 12 steps, towards 0.12 eV/Å. Atoms tagged 0 stayed where the potentials put them, and those tagged 2 moved as one body. The undoped stacks' and crystalline oxides' values were calculated beforehand in the DFT code, with the same PAW files. A threshold shift is the vacuum step of a blank, which is the same stack with a layer of HfO₂, less this stack's.", "check_against_measurements": "This method missed its check: for six elements, differences between mean shifts were 0.32 V off, where 0.25 was allowed and predicting no change gives 0.44. That supports a large change's direction, and not its size. The other quantities are unchecked. No measured shift was compared for Ac.", "limits": "There is no silicon channel, gate metal or fixed charge, and the layer was put at the interface by hand. The potentials have no explicit long-range electrostatics. PET-MAD's energies favour large dipoles more than r²SCAN's do, so it probably exaggerates differences between layers. The slab's free faces can set its gap. The melt's height is fixed by an assumed volume for each oxide, which the added thickness mostly repeats.", "note": "This is one small glass. Its step scatters from glass to glass by 0.6 to 1.2 V, depending on the layer, so only the mean of many is a prediction. A state's shares are as the DFT code divides it among the atoms, and another division would give other shares.", "zero_of_the_shifts": "The blank only adds HfO₂ to HfO₂, which should shift nothing, yet its vacuum step lies 0.26 ± 0.05 V from that of the stack with no layer, for an unknown cause. So the zero of these shifts is unsure by about that much, and those from the blank were mostly more negative than the measured ones.", "threshold_shift_of_all_cells_V": {"mean": -0.437, "standard_error": 0.076, "cells": 127, "mean_from_the_stack_with_no_layer": -0.168}, "r2SCAN": {"vacuum_step_hafnia_less_silica_eV": -0.99, "slab_gap_eV": 4.273, "highest_filled_state_shares": {"O": 0.96, "Si": 0.0, "Hf": 0.04, "Mg": 0.0, "Ac": 0.0}, "lowest_empty_state_shares": {"O": 0.42, "Si": 0.0, "Hf": 0.57, "Mg": 0.0, "Ac": 0.02}, "threshold_shift_V": -0.017, "largest_force_left_eV_per_angstrom": 0.4, "dopants": {"Ac": {"effective_coordination_number": 5.63, "oxygen_bond_angstrom": 2.532, "share_of_its_oxygens_on_Si": 0.5, "share_of_its_oxygens_on_Hf": 0.54}, "Mg": {"effective_coordination_number": 4.27, "oxygen_bond_angstrom": 1.988, "share_of_its_oxygens_on_Si": 0.56, "share_of_its_oxygens_on_Hf": 0.56}}, "Si_O_Si_bridges": 41, "oxygens_on_one_Si": 14, "O_O_bonds": 0}, "structure_from_the_learned_potentials": {"cell_angstrom": [10.5, 10.5, 29.0], "elements": "O Si O Si O O O O O O Si O Si O O O O Si O Si O O O Si O O Si O O O O Si Si Si O O Si O Si O O O O O O O Si Si Si O Si O Si Si O Si O O O O Si O Si Si O O O O O O Si O O Hf O O Hf Hf Hf Hf O Hf O O Hf O Hf Hf Hf Hf O Hf O O O Hf O O Hf Hf O O O O O O O O O O O Hf Hf O O O O O Hf O Hf Hf O Hf Hf O O O Hf O O O O O O O Hf O O O O O O O O Mg O Mg Ac Ac O O Ac Ac O Ac O O O O O O Ac", "tags": "0111001110100100101001000110011000001110001100011101000001111011111110112112122221121222211112211221122221221212112122212112111222211211111212111111111111111111111", "positions_angstrom": [[3.092, 1.121, 7.536], [1.327, 9.836, 10.795], [5.368, 5.371, 9.768], [6.688, 9.919, 11.01], [2.183, 6.984, 5.745], [3.866, 6.94, 7.786], [1.889, 2.134, 9.615], [0.082, 6.585, 10.53], [5.244, 1.435, 13.516], [9.058, 6.115, 8.454], [0.097, 9.527, 15.032], [5.565, 9.463, 7.378], [1.804, 0.98, 8.502], [10.488, 4.305, 9.121], [3.583, 2.873, 5.722], [0.832, 9.074, 6.384], [9.492, 2.133, 10.144], [8.568, 6.41, 6.944], [1.855, 10.046, 9.299], [7.041, 9.083, 7.939], [3.903, 4.361, 8.019], [6.791, 5.822, 11.945], [1.005, 6.893, 8.057], [4.42, 4.039, 6.505], [9.868, 6.897, 6.054], [7.859, 0.472, 11.366], [5.187, 1.925, 11.945], [9.535, 0.22, 5.375], [8.294, 2.97, 8.005], [2.006, 0.54, 11.716], [6.824, 8.77, 12.136], [8.001, 0.454, 5.908], [0.483, 0.132, 6.11], [3.167, 1.306, 5.931], [6.786, 10.088, 5.17], [8.024, 4.979, 6.321], [0.091, 2.958, 13.063], [8.386, 6.057, 17.638], [6.477, 4.704, 10.818], [7.524, 7.674, 7.186], [7.779, 2.079, 5.73], [0.487, 0.898, 7.557], [6.944, 9.161, 9.572], [9.528, 4.206, 13.217], [7.997, 10.326, 7.437], [5.934, 3.531, 6.712], [3.774, 6.914, 6.141], [9.063, 3.494, 9.34], [2.194, 2.115, 11.194], [1.806, 8.451, 11.448], [7.532, 3.424, 6.653], [3.987, 7.5, 12.155], [3.947, 5.738, 8.892], [5.308, 9.598, 5.781], [4.627, 8.132, 5.43], [0.841, 7.464, 6.533], [4.285, 0.281, 5.363], [1.839, 6.109, 12.687], [5.391, 0.446, 11.146], [10.225, 10.12, 10.913], [9.354, 0.987, 11.254], [4.343, 5.45, 5.677], [0.048, 5.977, 9.071], [2.594, 6.92, 11.532], [7.948, 4.348, 10.17], [0.943, 2.86, 14.407], [1.167, 3.154, 11.861], [2.887, 6.142, 10.093], [6.063, 3.209, 11.463], [1.712, 0.873, 5.299], [8.982, 4.949, 14.61], [3.691, 2.445, 11.598], [3.841, 3.083, 21.823], [9.033, 3.176, 19.79], [5.702, 5.818, 15.834], [9.041, 8.33, 23.778], [2.136, 8.155, 17.23], [10.338, 3.078, 23.406], [2.427, 8.331, 22.305], [5.09, 3.079, 23.407], [6.562, 10.079, 22.015], [4.923, 7.54, 16.249], [0.03, 1.986, 19.078], [9.09, 6.578, 21.82], [0.922, 6.422, 19.726], [9.041, 1.332, 23.777], [10.338, 6.578, 23.405], [10.339, 10.078, 23.406], [7.675, 1.329, 22.302], [6.828, 4.833, 17.067], [5.614, 3.212, 17.26], [4.938, 2.358, 15.434], [6.663, 1.229, 16.018], [9.09, 10.078, 21.82], [3.792, 8.332, 23.781], [6.884, 1.658, 18.023], [1.546, 9.984, 17.992], [3.792, 4.836, 23.782], [2.426, 4.832, 22.306], [8.005, 6.589, 19.51], [2.316, 7.834, 19.943], [0.982, 4.829, 23.828], [3.792, 1.332, 23.78], [9.041, 4.831, 23.778], [1.313, 6.581, 22.017], [1.853, 3.295, 17.478], [9.092, 3.079, 21.819], [6.235, 8.328, 23.826], [9.73, 0.2, 15.777], [6.563, 3.078, 22.017], [9.616, 9.027, 13.827], [5.089, 10.078, 23.407], [3.292, 0.524, 18.099], [6.562, 8.415, 17.046], [6.234, 1.329, 23.828], [0.105, 4.525, 19.761], [1.312, 3.079, 22.018], [1.313, 10.081, 22.018], [7.676, 4.829, 22.302], [2.642, 1.499, 19.817], [2.425, 1.33, 22.306], [4.22, 6.585, 19.659], [1.144, 6.447, 17.747], [7.675, 8.33, 22.303], [6.162, 9.292, 18.801], [2.978, 7.657, 15.403], [5.295, 0.641, 18.766], [3.841, 10.08, 21.822], [5.089, 6.578, 23.406], [6.562, 6.579, 22.015], [3.841, 6.582, 21.822], [2.635, 5.022, 20.084], [7.838, 1.544, 20.058], [0.983, 8.329, 23.83], [8.226, 3.206, 17.908], [7.574, 8.49, 20.079], [1.748, 3.23, 19.375], [7.854, 4.763, 20.246], [3.546, 1.313, 16.298], [0.983, 1.328, 23.83], [5.463, 8.405, 14.47], [6.234, 4.828, 23.828], [9.85, 7.566, 19.346], [3.673, 6.73, 17.742], [6.056, 6.014, 18.828], [9.972, 6.614, 16.721], [9.759, 1.593, 12.71], [5.762, 7.22, 12.789], [2.254, 5.151, 14.824], [3.468, 9.542, 13.566], [4.065, 3.846, 14.619], [7.882, 4.078, 15.407], [9.078, 7.302, 12.13], [10.351, 2.438, 16.481], [0.267, 8.292, 16.128], [9.864, 10.037, 19.433], [7.91, 10.416, 18.014], [10.294, 5.02, 15.61], [8.568, 6.462, 14.291], [4.927, 8.34, 19.93], [4.01, 9.242, 17.389], [1.545, 10.044, 14.633], [7.504, 9.75, 15.108]]}, "structure_after_r2SCAN": {"cell_angstrom": [10.5, 10.5, 29.0], "elements": "O Si O Si O O O O O O Si O Si O O O O Si O Si O O O Si O O Si O O O O Si Si Si O O Si O Si O O O O O O O Si Si Si O Si O Si Si O Si O O O O Si O Si Si O O O O O O Si O O Hf O O Hf Hf Hf Hf O Hf O O Hf O Hf Hf Hf Hf O Hf O O O Hf O O Hf Hf O O O O O O O O O O O Hf Hf O O O O O Hf O Hf Hf O Hf Hf O O O Hf O O O O O O O Hf O O O O O O O O Mg O Mg Ac Ac O O Ac Ac O Ac O O O O O O Ac", "tags": "0111001110100100101001000110011000001110001100011101000001111011111110112112122221121222211112211221122221221212112122212112111222211211111212111111111111111111111", "positions_angstrom": [[3.092, 1.121, 7.536], [1.354, 9.892, 10.798], [5.398, 5.404, 9.713], [6.735, 9.917, 10.956], [2.183, 6.984, 5.745], [3.866, 6.94, 7.786], [1.808, 2.176, 9.531], [0.154, 6.565, 10.504], [5.172, 1.298, 13.147], [9.058, 6.115, 8.454], [-0.001, 9.343, 15.096], [5.565, 9.463, 7.378], [1.804, 0.98, 8.502], [10.5, 4.299, 9.058], [3.583, 2.873, 5.722], [0.832, 9.074, 6.384], [9.458, 2.158, 10.125], [8.568, 6.41, 6.944], [1.9, 10.062, 9.299], [7.041, 9.083, 7.939], [3.903, 4.361, 8.019], [6.771, 5.827, 11.919], [1.005, 6.893, 8.057], [4.42, 4.039, 6.505], [9.868, 6.897, 6.054], [7.895, 0.455, 11.413], [5.22, 1.895, 11.63], [9.535, 0.22, 5.375], [8.294, 2.97, 8.005], [2.049, 0.628, 11.675], [6.764, 8.788, 12.104], [8.001, 0.454, 5.908], [0.483, 0.132, 6.11], [3.167, 1.306, 5.931], [6.786, 10.088, 5.17], [8.024, 4.979, 6.321], [0.199, 3.082, 12.886], [8.056, 5.767, 17.152], [6.501, 4.725, 10.764], [7.524, 7.674, 7.186], [7.779, 2.079, 5.73], [0.487, 0.898, 7.557], [7.049, 9.105, 9.557], [9.649, 4.34, 13.002], [7.997, 10.326, 7.437], [5.934, 3.531, 6.712], [3.774, 6.914, 6.141], [9.072, 3.518, 9.324], [2.241, 2.18, 11.072], [1.768, 8.489, 11.436], [7.532, 3.424, 6.653], [3.924, 7.503, 12.141], [3.947, 5.738, 8.892], [5.308, 9.598, 5.781], [4.627, 8.132, 5.43], [0.841, 7.464, 6.533], [4.285, 0.281, 5.363], [1.764, 6.153, 12.695], [5.49, 0.487, 10.771], [10.261, 10.195, 10.889], [9.364, 1.026, 11.25], [4.343, 5.45, 5.677], [0.058, 5.962, 9.054], [2.535, 6.934, 11.526], [7.999, 4.432, 10.141], [1.062, 2.927, 14.21], [1.257, 3.278, 11.69], [2.892, 6.132, 10.094], [6.133, 3.197, 11.314], [1.712, 0.873, 5.299], [8.983, 4.825, 14.466], [3.775, 2.503, 11.226], [3.899, 2.858, 21.406], [8.883, 3.051, 19.325], [5.48, 5.726, 15.404], [9.1, 8.105, 23.36], [2.066, 7.936, 17.282], [10.397, 2.853, 22.988], [2.485, 8.106, 21.888], [5.149, 2.854, 22.99], [6.62, 9.854, 21.598], [4.85, 7.413, 16.135], [-0.09, 1.809, 18.689], [9.149, 6.353, 21.403], [0.573, 6.181, 19.447], [9.099, 1.107, 23.36], [10.396, 6.353, 22.988], [10.398, 9.853, 22.989], [7.734, 1.104, 21.885], [6.619, 4.543, 16.485], [5.381, 2.965, 16.85], [4.854, 2.106, 15.023], [6.691, 1.192, 15.611], [9.149, 9.853, 21.403], [3.851, 8.107, 23.364], [6.671, 1.512, 17.645], [1.509, 9.854, 17.752], [3.85, 4.61, 23.364], [2.484, 4.607, 21.889], [7.376, 6.516, 18.862], [2.181, 7.519, 19.441], [1.041, 4.604, 23.411], [3.85, 1.107, 23.363], [9.1, 4.606, 23.361], [1.372, 6.356, 21.6], [2.206, 2.383, 17.369], [9.15, 2.854, 21.402], [6.293, 8.103, 23.408], [9.566, -0.186, 16.057], [6.622, 2.853, 21.6], [9.537, 8.957, 13.844], [5.148, 9.853, 22.99], [3.156, 0.499, 17.756], [6.445, 7.844, 17.311], [6.292, 1.104, 23.411], [0.067, 4.242, 19.4], [1.371, 2.854, 21.601], [1.371, 9.856, 21.6], [7.735, 4.604, 21.885], [2.508, 1.167, 19.708], [2.484, 1.105, 21.889], [4.094, 6.025, 19.237], [1.078, 6.096, 17.52], [7.734, 8.104, 21.885], [5.83, 9.214, 18.758], [2.916, 7.785, 15.389], [5.07, 0.657, 18.585], [3.899, 9.855, 21.405], [5.148, 6.353, 22.989], [6.62, 6.354, 21.598], [3.9, 6.357, 21.404], [2.56, 4.673, 19.742], [7.799, 1.334, 19.633], [1.042, 8.104, 23.412], [8.081, 2.979, 17.473], [7.583, 8.401, 19.743], [1.648, 2.853, 19.195], [7.898, 4.742, 19.812], [3.715, 0.676, 15.734], [1.042, 1.103, 23.412], [5.391, 8.378, 14.448], [6.292, 4.603, 23.41], [9.552, 7.208, 18.7], [3.56, 6.388, 17.378], [5.752, 5.232, 18.4], [9.822, 6.391, 16.62], [9.827, 1.708, 12.652], [5.688, 7.229, 12.737], [2.278, 5.173, 14.833], [3.292, 9.587, 13.66], [3.886, 3.61, 14.388], [7.725, 3.903, 14.88], [9.072, 7.167, 12.104], [10.497, 2.062, 16.126], [0.286, 8.034, 16.037], [9.541, 9.817, 18.876], [7.382, 10.135, 17.628], [10.178, 4.687, 15.581], [8.65, 6.39, 14.335], [5.214, 7.567, 19.65], [4.04, 9.028, 17.564], [1.268, 10.201, 14.693], [7.414, 9.548, 15.031]]}, "run_times": ["melt and quench of 2 cells with the learned potential PET-MAD, 64 runs (163 atoms): 2,132 to 4,833 s each on 4 vCPUs (AMD EPYC, Intel Xeon).", "r²SCAN relaxation, 127 runs (163 atoms): 269 to 2,180 s each on 16 vCPUs (AMD EPYC, Intel Xeon).", "HSE06 single point, 4 runs (163 atoms): 701 to 1,604 s each on 16 vCPUs (AMD EPYC, Intel Xeon)."]}